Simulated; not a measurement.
{"formula": "ZrInSn2", "space_group": "P4/mmm", "property": "Bader charges", "method": {"name": "r²SCAN, with Bader's analysis of the density", "program": "our DFT code", "known_error": "In our tests on over 100 crystals, our DFT code's and VASP's mean charges of an element differed by 0.01 e in the median, and by about 0.3 e at most, in perchlorates, where our DFT code's match a calculation with all the electrons."}, "notes": ["A Bader charge is not an oxidation state: in a salt it's usually smaller, and in an alloy it also counts how the atoms share the space.", "Our own script averages the atoms' charges, and gives any maximum of the density on a bond between two like atoms of a non-metal or metalloid to those atoms.", "Electrons between the atoms, as in an electride, count as an atom's unless the density has a maximum there.", "The values leave out spin–orbit coupling.", "The remaining notes are on the crystal's structure and ground state.", "r²SCAN puts grey tin, the reference for Sn, about 0.1 eV per atom too far below white tin, the metal (against the real difference in Mehl et al., arXiv:2010.07168). So a metal's formation energy can be about 0.1 eV too high for each Sn atom, as our fit to measured intermetallics also finds, with a wide scatter. That changes its energy above the hull only where elemental Sn is a competing phase."], "structure": {"cell": {"a": 3.916, "c": 6.188}, "sites": [["Zr", "1a", 0, 0, 0], ["In", "1b", 0, 0, 0.5], ["Sn", "2h", 0.5, 0.5, 0.2398]], "relaxed_in": "r²SCAN", "starting_structure": "a calculated one from the Alexandria database"}, "values": {"mean_charges_e": {"Zr": 1.23, "In": 0.01, "Sn": -0.62}, "mean_basin_volumes_Å3": {"Zr": 17.4, "In": 23.0, "Sn": 27.2}}, "ground_state": {"method": "r²SCAN", "program": "our DFT code", "energy_above_hull_meV_per_atom": 103, "magnetic_order": "none"}, "run_times": {"this_property": ["Our DFT code, r²SCAN single point with Bader charges (4 atoms, 2,268 k-points): 10 s on 4 vCPUs (AMD EPYC)."]}}